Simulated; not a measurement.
{"what": "The least recoil energy that knocks TiO₄ off a surface, as in sputtering and in the ion step of plasma atomic layer etching", "surface": "bare TiN(100), then modified (N replaced by O: 8 in the cell, or 11.2 per nm²)", "kick": "It's given to the group TiO₄, led by its Ti, with ligands that it shared with its neighbours, along the outward normal. All its atoms get the same velocity, whereas a real collision usually hits one. Of a recoil of the Ti alone, only 43% would be the motion of the group as a whole, so its threshold could be quite different.", "series": "Other records change the material, its ending, the modifier, its coverage, the kicked atoms or the angle.", "method": "Born–Oppenheimer molecular dynamics in plane-wave PAW DFT, with r²SCAN in VASP, a cutoff of 400 eV and no dipole correction. It has a shifted 2×2 mesh, Gaussian smearing of 0.2 eV, whose free energy it follows, and the PAW files N, O and Ti_pv.", "search": "The kicked atoms are given one common velocity, and the rest start still, at 0 K. Velocity Verlet moves them on VASP's forces, with no thermostat and a time step that keeps each move under about 0.1 Å. As bonds stretch, the electrons are solved again from spin-polarised starts, and a lower state is taken. A trial near the threshold then goes back to about where that state became the lower. The energy that it still gains is added to the outward motion of the kicked atoms and their ligands. A trial ends once the leading atom has turned back, or has come clear, with whatever it carries, by 2.5 Å more than the covalent radii's sum and at least 4 Å, or by 0.8 Å less once it's over the whole slab and pulled by under 0.2 eV/Å. One that does neither in 1.6 ps or 700 steps, or that nears the slab's next image, counts as not leaving. One that is clear counts as leaving if it has energy to spare. That is its kinetic energy along the normal, less the binding that remains and the numerical drift of the total energy, of which a hot molecule, or one with atoms that weren't kicked, is charged only its rise's share. The binding comes from the slab and the fragment calculated apart, each neutral and as it stands. Kicks are tried until one that takes it off and one that doesn't lie within 6%. That assumes that a stronger kick never does less, which can fail where the atom runs into others or can take them with it. Where that seemed likely, a weaker kick was tried too.", "limits": "This is one site and one direction, and counts only the first flight. What leaves is taken to be neutral, and the electrons stay in their lowest state that was found. Their total spin is free to change, which a real flight may be too quick for, and would then cost more. There are no vibrations, which would spread the threshold, and no spin–orbit coupling, which would lower it for a heavy open-shell atom. It isn't the ion energy at which sputtering begins, since an ion passes on only part of its energy, and that has to be turned outwards.", "check_against_measurements": "Three thresholds in r²SCAN were checked against electron-beam damage. A threshold's largest part is the energy to free an atom, which was checked by 24 elements' cohesive energies, without zero-point or spin–orbit terms. In r²SCAN those are a mean of 0.36 eV (6%) off, and the differences between elements 0.51 eV (25%), of which 94% have the right sign. The three thresholds meet the marks that were set beforehand, and those differences miss theirs, of 20%. Neither check has a surface of this sort, so it's unchecked.", "slab": "Ti₃₂N₂₄O₈, over 71 Å². The slab was cut from the bulk crystal, with 4 atomic layers. The lowest 2 are held at the bulk's places. The modified layer is the lowest, in r²SCAN+rVV10 in our DFT code, of those that learned potentials proposed after 17,335 trial structures. A plasma leaves a layer that is less ordered, and often thicker. Its lattice is r²SCAN+rVV10's, from our DFT code. Its free atoms were relaxed in r²SCAN in VASP, to a largest force of 0.04 eV/Å.", "threshold_in_r²SCAN": {"eV": 31.0, "between_eV": [30.33, 31.63], "found": "as the middle of those two kicks, to within 2.1%", "the_Ti_leaves_just_above_it_as": "TiO₃"}, "the_kicked_atoms": {"about": "In r²SCAN, before the kick. Bonds are judged by distance, up to 1.25 times the covalent radii's sum, but none is counted between a compound's cations, and only one for an H on a non-metal. Bader's charges scatter by about 0.1 e between like atoms.", "kicked_mass_Da": 111.9, "depth_of_the_Ti_under_the_highest_atom_Å": 0.88, "bonds_to_the_rest_Å": {"Ti–O": [2.07], "O–Ti": [2.09, 2.12, 2.12, 2.12, 2.12, 2.13, 2.13, 2.14, 2.15, 2.15, 2.21, 2.21, 2.22, 2.22, 2.31]}, "bonds_within_the_group_Å": {"Ti–O": [2.06, 2.11, 2.11, 2.4]}, "Bader_charges_e": {"the_kicked_Ti": 1.43, "the_whole_group": -4.18, "mean_of_the_atoms_that_hold_it": {"O": -1.43, "Ti": 1.61}}}, "frozen_removal_energy": {"about": "The energy to take the kicked atoms far away with every atom frozen, theirs and the slab's, as single points on the r²SCAN structure. The slab and the free atoms are each neutral, and each the lowest that a few starting spins led to. The other methods start from r²SCAN's electronic states, and only rVV10 has long-range dispersion. Nothing relaxes, so it's more than a desorption energy.", "eV": {"r²SCAN": 26.4, "r²SCAN+rVV10": 27.06, "PBEsol": 27.28, "RPBE": 23.21}, "the_methods": "agree that it costs energy", "spread_eV": 4.07, "spread_%_of_r²SCAN's": 15.4, "moments_in_r²SCAN_μB": {"free TiO₄": 2, "the slab that is left": 4.89}, "note": "The slab that is left has 2.7 μB in PBEsol and 3.5 μB in RPBE."}, "trials_in_r²SCAN": [{"kick_eV": 30.33, "outcome": "the Ti turned back", "kicked_atoms_that_the_Ti_left_behind": ["O", "O"], "after_fs": 265, "steps_calculated": 154, "highest_rise_of_the_group's_centre_Å": 5.1, "gained_by_changes_of_spin_state_eV": 0.02, "drift_of_the_total_energy_%_of_the_kick": -0.8}, {"kick_eV": 31.63, "outcome": "TiO₃ leaves", "kicked_atoms_that_the_Ti_left_behind": ["O"], "after_fs": 179, "steps_calculated": 115, "highest_rise_of_the_group's_centre_Å": 6.12, "kinetic_energy_along_the_normal_eV": 1.74, "binding_that_remains_eV": 0.8, "spare_eV": 0.99, "gained_by_changes_of_spin_state_eV": 0.02, "drift_of_the_total_energy_%_of_the_kick": -0.3}, {"kick_eV": 32.99, "outcome": "TiO₃ leaves", "kicked_atoms_that_the_Ti_left_behind": ["O"], "after_fs": 142, "steps_calculated": 106, "highest_rise_of_the_group's_centre_Å": 5.91, "kinetic_energy_along_the_normal_eV": 3.71, "binding_that_remains_eV": 0.94, "spare_eV": 2.8, "drift_of_the_total_energy_%_of_the_kick": -0.2}, {"kick_eV": 37.26, "outcome": "TiO₃ leaves", "kicked_atoms_that_the_Ti_left_behind": ["O"], "after_fs": 110, "steps_calculated": 112, "highest_rise_of_the_group's_centre_Å": 5.8, "kinetic_energy_along_the_normal_eV": 7.82, "binding_that_remains_eV": 1.59, "spare_eV": 6.31, "gained_by_changes_of_spin_state_eV": 0.08, "drift_of_the_total_energy_%_of_the_kick": -0.3}], "the_slowest_flight_that_left": {"about": "In r²SCAN, after the kick of 31.63 eV. The rise, the kinetic energy and the pull are along the normal, for the centre of mass of the kicked atoms with any ligands that hung on them, less any that have broken away. Their moment is that within the PAW spheres, which hold only part of it.", "columns": ["fs", "rise_Å", "kinetic_energy_eV", "the_cell's_potential_energy_eV", "pull_back_eV_per_Å", "moment_μB"], "rows": [[7.35, 0.53, 28.76, 2.84, 8.47, 0.0], [14.73, 1.03, 24.22, 6.67, 9.32, 0.19], [23.15, 1.55, 19.28, 9.37, 10.05, 0.06], [31.54, 2.0, 14.78, 11.74, 9.63, 0.0], [42.85, 2.52, 9.75, 14.63, 10.01, 0.0], [56.81, 3.01, 4.91, 17.61, 9.47, 0.05], [68.27, 3.61, 5.28, 17.63, 4.04, 0.33], [81.73, 4.02, 3.99, 19.55, 2.4, 0.67], [117.33, 4.52, 2.38, 22.4, 4.75, 0.77], [145.39, 5.02, 2.08, 24.15, -2.71, 1.24], [171.7, 5.5, 1.33, 24.05, 3.57, 1.27], [179.47, 6.12, 1.74, 23.85, 0.14, 1.19]], "hardest_pull_eV_per_Å": 10.18, "at_a_rise_of_Å": 1.62, "as_TiO₃_comes_clear": {"angle_from_the_normal_deg": 2, "kinetic_energy_of_its_sideways_motion_eV": 0.0, "kinetic_energy_of_its_rotation_and_vibration_eV": 2.42, "kinetic_energy_of_the_slab_eV": 3.53, "largest_move_of_an_atom_of_the_slab_Å": 3.02}}, "tests_of_the_method": {"The frozen removal energy in r²SCAN on a shifted 4×4 mesh": {"eV": 26.57, "difference_eV": 0.17, "difference_%": 0.7}}, "structure": {"about": "In Å, with atoms counted from 0.", "cell": [[8.449, 0.0, 0.0], [0.0, 8.449, 0.0], [0.0, 0.0, 21.2]], "symbols": ["Ti", "Ti", "Ti", "Ti", "Ti", "Ti", "Ti", "Ti", "N", "N", "N", "N", "N", "N", "N", "N", "Ti", "Ti", "Ti", "Ti", "Ti", "Ti", "Ti", "Ti", "N", "N", "N", "N", "N", "N", "N", "N", "Ti", "Ti", "Ti", "Ti", "N", "N", "N", "N", "Ti", "Ti", "Ti", "Ti", "Ti", "Ti", "N", "Ti", "Ti", "Ti", "Ti", "N", "N", "O", "O", "O", "Ti", "Ti", "O", "O", "O", "O", "N", "O"], "positions": [[2.112, 4.224, 2.0], [4.224, 6.336, 2.0], [2.112, 0.0, 2.0], [4.224, 2.112, 2.0], [6.336, 4.224, 2.0], [0.0, 6.336, 2.0], [6.336, 0.0, 2.0], [0.0, 2.112, 2.0], [4.224, 4.224, 2.0], [6.336, 6.336, 2.0], [4.224, 0.0, 2.0], [6.336, 2.112, 2.0], [0.0, 4.224, 2.0], [2.112, 6.336, 2.0], [0.0, 0.0, 2.0], [2.112, 2.112, 2.0], [4.224, 4.224, 4.112], [6.336, 6.336, 4.112], [4.224, 0.0, 4.112], [6.336, 2.112, 4.112], [0.0, 4.224, 4.112], [2.112, 6.336, 4.112], [0.0, 0.0, 4.112], [2.112, 2.112, 4.112], [6.336, 4.224, 4.112], [0.0, 6.336, 4.112], [6.336, 0.0, 4.112], [0.0, 2.112, 4.112], [2.112, 4.224, 4.112], [4.224, 6.336, 4.112], [2.112, 0.0, 4.112], [4.224, 2.112, 4.112], [6.432, 4.245, 6.244], [0.0, 6.35, 6.171], [6.334, -0.014, 6.223], [0.0, 2.102, 6.374], [0.0, 4.239, 6.237], [2.095, 6.334, 6.252], [0.0, -0.006, 6.265], [2.134, 2.121, 6.263], [0.0, 0.125, 8.272], [2.002, 2.12, 8.264], [10.564, -0.014, 6.224], [4.224, 2.021, 6.181], [10.466, -4.204, 6.245], [4.224, -2.067, 6.271], [4.224, 0.005, 6.252], [4.224, -0.2, 8.295], [6.446, 2.12, 8.264], [4.224, -3.937, 8.329], [6.137, -2.107, 8.271], [6.315, 2.121, 6.263], [6.353, -2.115, 6.253], [6.311, -4.217, 8.455], [2.118, 8.452, 8.466], [4.224, 2.107, 8.32], [0.0, 4.13, 8.27], [2.31, 6.342, 8.271], [4.224, -2.078, 9.205], [-0.001, 6.335, 8.36], [2.137, 4.232, 8.455], [6.331, 0.003, 8.466], [8.448, 2.128, 8.628], [4.224, -4.271, 6.286]], "held_atoms": [0, 1, 2, 3, 4, 5, 6, 7, 8, 9, 10, 11, 12, 13, 14, 15, 16, 17, 18, 19, 20, 21, 22, 23, 24, 25, 26, 27, 28, 29, 30, 31], "kicked_atoms": [49, 58, 53, 60, 55], "direction_of_the_kick": [0, 0, 1], "moves_of_over_0.2_Å_by_the_end_of_the_trial_at_31.63_eV": {"Ti 33": [-0.02, -0.15, 0.51], "Ti 34": [0.02, 0.0, 0.37], "Ti 35": [0.0, -0.02, 0.23], "Ti 40": [-0.03, 0.04, 0.39], "Ti 41": [0.71, 1.07, 1.51], "Ti 42": [-0.04, 0.01, 0.38], "N 46": [-0.01, -0.01, 0.29], "Ti 47": [0.0, -0.16, 0.52], "Ti 48": [-0.67, 1.13, 1.61], "Ti 49": [0.04, 0.63, 6.4], "Ti 50": [0.24, -0.42, 0.16], "N 52": [-0.06, -0.1, 0.21], "O 53": [-0.31, 0.72, 5.57], "O 54": [0.02, -0.61, 0.37], "O 55": [-0.02, 1.63, 2.55], "Ti 56": [-0.01, -0.04, 0.45], "Ti 57": [-0.25, -0.32, 0.08], "O 58": [0.17, -3.04, 6.03], "O 59": [0.0, -0.15, 0.59], "O 60": [0.25, 0.61, 5.94], "O 61": [-0.05, -0.6, 0.37]}}, "run_times": ["r²SCAN relaxation in VASP (64 atoms): 1,088 s on 32 vCPUs (Intel Xeon).", "single point in VASP (r²SCAN), 7 runs (59 to 64 atoms): 180 to 1,990 s each on 32 vCPUs (AMD EPYC, Intel Xeon).", "single points of a free atom or molecule in VASP, in several spin states (r²SCAN), 4 runs (4 to 5 atoms): 226 to 526 s each on 16 vCPUs (AMD EPYC, Intel Xeon).", "a leg of a r²SCAN trajectory in VASP, 16 runs (64 atoms): 927 to 9,953 s each on 32 vCPUs (AMD EPYC, Intel Xeon).", "single points in VASP (r²SCAN, r²SCAN+rVV10, PBEsol, RPBE), 2 runs (59 to 64 atoms): 181 to 883 s each on 32 vCPUs (AMD EPYC).", "single points of a free atom or molecule in VASP, in several spin states (r²SCAN, r²SCAN+rVV10, PBEsol, RPBE) (5 atoms): 629 s on 16 vCPUs (AMD EPYC).", "r²SCAN single point in VASP, with Bader's charges by critic2 (64 atoms): 155 s on 32 vCPUs (AMD EPYC)."]}